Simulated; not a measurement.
{"property": "migration barrier of a dopant or an impurity", "host": "Ge", "host_structure": "diamond-cubic", "guest": "Mg", "defect": "interstitial Mg", "charge": 2, "unpaired_electrons": 0, "choice_of_charge": "Only this charge was tried. It needn't be the stable one at a given Fermi level.", "definition": "The highest point of the lowest path that was found on which the guest can travel without end in at least one direction, counted from the defect's lowest form (a form is a relaxed local minimum), at a fixed charge and spin. As for diffusion in equilibrium, the path needn't pass through that form, though a guest that starts there has to get out of it first. The guest may take a host atom's site while that atom stays beside it (within 3.3 Å for the lowest form, unless the path has a lower one, and about 4.7 Å on the way, or 0.3 Å more in the larger cell). It leaves out the energy to form the defect, and any trapping at others.", "method": "Plane-wave PAW DFT in our DFT code, on the host's r²SCAN lattice, with the supercell fixed and all atoms free. Forms were relaxed from many starts and joined by climbing-image elastic bands, in r²SCAN at 420 eV, in 64 sites with 2×2×2 k-points. The search then went on from its low forms and hops in 216 sites with one mean-value k-point. In all it took 32 relaxations and 9 bands in r²SCAN. r²SCAN's barrier is from single points on the deciding structures, at 520 eV with 2×2×2 k-points. HSE06's adds to each of those the change from r²SCAN to HSE06 in the 64-site cell, where both relaxed the forms and the bands. HSE06 had no search of its own. The barrier has no spin polarisation. Single points at 420 eV, with the searches' k-points, then tested the lowest form and the highest saddle against r²SCAN's triplet and, if that lay under 2.5 eV above, against a start with opposite spins. Warnings about magnetism can come from those. A charged cell has a uniform background, and no correction, which would nearly cancel in a barrier. There is no zero-point, thermal, spin–orbit or added dispersion term.", "known_errors": "Against measured barriers of interstitials, r²SCAN missed 13 in covalent semiconductors, mostly silicon, by 0.11 eV on average (at worst 0.75 too low); 5 of H, Li and He in TiO₂, SnO₂ and In₂O₃ by 0.42 eV on average (at worst 1.15 too low); and 10 loosely measured ones, most in nitrides, by 0.43 eV on average (at worst 1.15 too low). HSE06 did about as well. None was of a halogen or in HfO₂, ZrO₂ or Al₂O₃, and a measured barrier can include trapping or be along a harder direction. The search can miss a lower form or path. A second one, with other random starts and twice the effort, moved 3 of 97 barriers by over 0.1 eV. VASP, on the same structures, came within 0.02 eV of 18 r²SCAN barriers of closed-shell defects in hosts with a gap, on average, and 0.11 at worst.", "migration_barrier_eV": {"r2SCAN": 0.78, "HSE06": 0.8}, "r2SCAN_barrier_is_for_travel": "in all three dimensions", "directions": {"about": "These are r²SCAN's as relaxed, and those by extent count from form A. Directions and planes are in the conventional cell, and stand for their equivalents, which together may span more dimensions than one path does. All but the lowest had a lighter search, and so are upper bounds.", "r2SCAN_barriers_by_extent_of_travel_eV": {"in all three dimensions": 0.78}}, "path": {"about": "Structures and energies here are r²SCAN's as relaxed, before the final single points, and energies count from form A. A letter stands for all of a form's copies by symmetry, and a hop may be taken either way. Up to five of the lowest forms are listed, with those on the path. Other atoms than those named may lie well off their sites.", "forms": {"A": {"r2SCAN_energy_eV": 0.0, "is": "Mg between the sites. Nearest to the guest are 4 Ge at 2.60 to 2.61 Å and 6 Ge at 2.90 Å."}}, "hops": [{"hop": 1, "between": ["A", "A"], "largest_moves": "Mg by 2.5 Å", "r2SCAN_energies_along_it_eV": [0.0, 0.38, 0.78, 0.6, 0.16, 0.01], "is_the_highest": true}], "a_sequence_of_hops_that_repeats": [1], "at_the_highest_saddle": "Nearest to the guest are 6 Ge at 2.55 to 2.56 Å."}, "r2SCAN_as_relaxed_by_sites_in_the_supercell_eV": {"64": 0.79, "216": 0.78, "64, for the larger cell's form and saddle": 0.79}, "structures": {"about": "The cells are the host's r²SCAN ones. The atoms are those within 4.5 Å of the guest, in Å from it, as r²SCAN relaxed them. The saddle needn't lie beside the lowest form.", "space_group": "Fd-3m (227)", "conventional_cell_ang": [[5.675, 0.0, 0.0], [0.0, 5.675, 0.0], [0.0, 0.0, 5.675]], "supercell_ang": [[0.0, -17.025, 0.0], [-17.025, 0.0, 0.0], [0.0, 0.0, -17.025]], "lowest_form": ["Mg 0.00 0.00 0.00", "Ge -1.50 -1.50 1.50", "Ge 1.51 -1.50 -1.50", "Ge 1.51 1.50 1.50", "Ge -1.50 1.50 -1.50", "Ge -2.90 0.00 0.00", "Ge 0.00 0.00 -2.90", "Ge 0.00 2.90 0.00", "Ge 0.01 -2.90 0.00", "Ge 0.01 0.00 2.90", "Ge 2.90 0.00 0.00"], "highest_saddle": ["Mg 0.00 0.00 0.00", "Ge -0.78 2.30 0.78", "Ge -0.78 -0.78 -2.30", "Ge 0.78 0.78 2.30", "Ge 0.78 -2.30 -0.78", "Ge -2.30 0.78 -0.78", "Ge 2.30 -0.78 0.78", "Ge 2.11 2.11 -2.11", "Ge -2.11 -2.11 2.11", "Ge 3.58 0.71 -0.71", "Ge -3.58 -0.71 0.71", "Ge 0.71 0.71 -3.58", "Ge 0.71 3.58 -0.71", "Ge -0.71 -0.71 3.58", "Ge -0.71 -3.58 0.71"]}, "warnings_in_any_run_including_those_set_aside": {"cutoff_below_recommended": "The cutoff of 420 eV is below the recommended 500 eV.", "lost_moment": "An atom or the cell lost its initial magnetic moment.", "neb_end_point": "The last end point is roughly 0.012 eV above its minimum, with a residual force of 0.0484 eV/Å, so the barrier from this end point is underestimated."}, "run_times": ["a first look at one charge, with several r²SCAN relaxations side by side, in our DFT code (65 atoms): 368 s on 16 vCPUs (AMD EPYC).", "a stretch of the search, which is many r²SCAN relaxations and elastic bands, in our DFT code (65 atoms): 2,723 s on 16 vCPUs (AMD EPYC).", "r²SCAN single point, in our DFT code, 2 runs (65 atoms): 84 to 107 s each on 16 vCPUs (AMD EPYC).", "a stretch of the search, which is many r²SCAN relaxations and elastic bands, in our DFT code (217 atoms): 1,522 s on 32 vCPUs (AMD EPYC).", "r²SCAN single point, at the higher cutoff and on the finer mesh, in our DFT code, 2 runs (217 atoms): 571 to 616 s each on 16 vCPUs (AMD EPYC).", "relaxations in r²SCAN and then in HSE06, in our DFT code (65 atoms): 480 s on 16 vCPUs (AMD EPYC).", "elastic bands in r²SCAN and then in HSE06, with their ends' relaxations, in our DFT code (65 atoms): 947 s on 16 vCPUs (AMD EPYC).", "HSE06 single point, in our DFT code (65 atoms): 297 s on 16 vCPUs (AMD EPYC).", "r²SCAN single points that test a closed shell against spin-polarised states, in our DFT code (217 atoms): 789 s on 32 vCPUs (AMD EPYC).", "r²SCAN and HSE06 single points that test a closed shell against spin-polarised states, in our DFT code, 2 runs (65 atoms): 1,679 to 1,792 s each on 16 vCPUs (AMD EPYC)."]}